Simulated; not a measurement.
{"material": "amorphous Ti₅₁Ba₄₉ oxide", "nominal_atomic_percent": {"Ba": 19.52, "O": 60.16, "Ti": 20.32}, "how_its_cells_were_made": "The learned potential PET-MAD-S 1.6 cooled 6 melts of about 98 atoms (starting temperature 3700 to 4200 K) at 81 to 93 K/ps, with its pressure corrected to DFT's, to 45% of their starting temperature, and then to 300 K in a few ps. VASP, in r²SCAN+rVV10 without spin, then relaxed each glass's atoms and volume at 0 K. Springs kept the hot anions from pairing. So fast a quench leaves more disorder than a real glass has, and the composition may really crystallise or unmix.", "cell": "Number 5 of 6. One cell's values scatter about the glass's.", "atoms_in_the_cell": {"Ba": 19, "O": 59, "Ti": 20}, "structure": {"method": "A learned potential's quench, last relaxed in r²SCAN+rVV10 by our DFT code.", "cubic_cell_side_angstrom": 11.734, "positions_angstrom": {"Ba": [[1.79, 3.69, 0.34], [10.12, 5.77, 6.36], [5.43, 10.26, 0.59], [8.67, 8.76, 9.59], [9.76, 5.55, 11.23], [2.3, 0.05, 4.77], [2.16, 7.28, 4.85], [11.13, 0.09, 11.41], [4.17, 2.77, 6.6], [5.73, 5.91, 2.36], [1.87, 5.48, 8.74], [8.42, 8.35, 3.83], [1.86, 8.34, 0.04], [7.83, 2.76, 0.82], [7.25, 1.09, 4.45], [6.22, 6.07, 6.24], [8.26, 0.76, 9.35], [1.57, 0.14, 8.68], [10.99, 1.95, 3.18]], "O": [[7.35, 10.16, 2.25], [11.09, 9.46, 4.65], [11.03, 0.55, 5.74], [8.19, 5.33, 1.58], [11.28, 3.56, 7.78], [1.8, 5.4, 2.78], [3.59, 11.69, 2.43], [2.02, 8.19, 8.72], [10.89, 4.46, 1.95], [10.94, 3.25, 5.38], [1.83, 2.96, 4.35], [8.0, 5.8, 4.3], [5.91, 5.41, 11.35], [9.32, 0.64, 1.72], [6.01, 2.8, 10.57], [9.36, 10.44, 7.63], [3.33, 9.54, 4.76], [10.77, 1.16, 8.55], [3.86, 1.24, 8.85], [8.71, 3.19, 3.27], [6.14, 1.29, 2.01], [8.55, 10.72, 11.29], [4.48, 7.99, 6.85], [0.84, 1.97, 10.33], [10.19, 9.53, 1.82], [0.28, 9.94, 7.09], [3.83, 10.49, 7.86], [3.98, 5.13, 4.64], [11.72, 6.65, 0.6], [1.04, 1.56, 1.37], [4.5, 1.68, 4.24], [5.6, 0.18, 10.28], [3.59, 3.63, 10.14], [10.91, 7.31, 8.35], [1.39, 5.18, 6.28], [8.72, 1.97, 6.96], [3.98, 3.55, 2.19], [6.76, 10.37, 8.37], [7.83, 8.26, 6.61], [4.34, 7.53, 0.72], [4.46, 8.84, 10.05], [6.85, 8.0, 11.15], [10.5, 6.43, 3.58], [0.12, 4.56, 10.25], [1.96, 10.89, 11.56], [1.61, 2.06, 6.86], [8.24, 4.74, 7.6], [5.73, 4.09, 8.18], [3.63, 1.44, 0.38], [0.94, 10.96, 2.56], [11.49, 9.59, 9.98], [0.94, 8.05, 2.66], [6.61, 3.41, 5.72], [9.71, 2.75, 10.61], [6.21, 1.24, 7.62], [8.76, 10.62, 5.23], [5.65, 7.9, 4.23], [6.11, 10.49, 5.67], [4.41, 6.24, 9.42]], "Ti": [[7.29, 3.27, 7.3], [0.21, 8.75, 8.49], [9.08, 4.95, 3.09], [3.79, 8.75, 8.42], [0.92, 3.46, 5.96], [2.2, 0.22, 1.22], [5.29, 7.2, 10.95], [4.94, 9.1, 5.34], [2.95, 4.19, 3.56], [5.17, 4.53, 9.89], [7.66, 10.0, 6.71], [8.78, 10.7, 1.36], [11.25, 2.94, 9.62], [10.46, 10.6, 6.09], [4.5, 1.65, 2.44], [0.04, 6.05, 2.28], [10.51, 1.98, 6.95], [5.31, 11.64, 8.47], [11.67, 9.5, 2.93], [4.49, 1.8, 10.5]]}}, "density": {"method": "The volume that VASP's r²SCAN+rVV10 gave after the learned potential's quench.", "known_error": "It was 4% from the measured density (root mean square) in 45 oxide glasses and dense films.", "g_per_cm3": 4.64}, "thermal_conductivity": {"method": "Calculated by the harmonic theory of Allen and Feldman, in r²SCAN+rVV10 without spin, by our plane-wave PAW DFT code. That relaxed the cell's atoms again at its volume, to 0.003 eV/Å, and found its force constants by perturbation theory, at 500 eV and Γ. They were interpolated to 4×4×4 wavevectors, with the long-ranged forces of the Born charges. A mode's diffusivity sums its couplings to the others by the heat flux, and we gave that sum's delta function a Gaussian's standard deviation of 0.93 meV, which is four spacings of the lower half of the modes. The modes have Bose–Einstein statistics, and the structure is frozen at every temperature. Anharmonicity, the long free paths of sound waves, any electrons' heat and a film's interfaces are left out.", "known_error": "It usually reads low, and it failed its check on films. For about 55 bulk oxide glasses at room temperature, it gave a median 0.8 of the measured value, and 0.65 to 1.1 for eight in ten. About a quarter of those were measured as diffusivities, which we multiplied by our own heat capacities. For 19 oxide and nitride films the median was 0.8 too, but that range was 0.5 to 1.6, and it predicted the changes between one laboratory's films no better than assuming none. In–Zn and In–Ga–Zn oxides read 0.45 to 0.75, and no oxide of Hf or Zr could be checked. Other temperatures are nearly unchecked, and the cold values can be much lower still, as Si₃N₄'s was at 100 K.", "at_300_k_w_per_m_k": 0.545, "along_x_y_and_z_at_300_k_w_per_m_k": [0.582, 0.557, 0.495], "by_temperature_w_per_m_k": {"100 K": 0.327, "150 K": 0.412, "200 K": 0.471, "250 K": 0.514, "300 K": 0.545, "400 K": 0.584, "500 K": 0.607, "600 K": 0.621}}, "dielectric_response": {"method": "Perturbation theory in r²SCAN+rVV10 by our DFT code, on a shifted 2×2×2 mesh, with the ions' part from the harmonic modes at Γ. One soft mode can dominate that part in a cell.", "known_error": "These weren't themselves checked against measurements. In 356 oxide cells both constants were a median 2% above those of a method in VASP, whose static constant erred by about 25% against measured oxides. That one was 1.6 to 1.8 times too high for five of nine films with much La or Zr, and only 0.4 to 0.6 of the four highest measured constants, those of Nb₂O₅, SrTa₂O₆, LaLuO₃ and a bismuth borate.", "electronic_dielectric_constant": 3.76, "static_dielectric_constant": 15.6, "mean_born_charges_e": {"Ba": 2.78, "O": -2.24, "Ti": 3.98}}, "run_times": ["r²SCAN+rVV10 relaxation, perturbation theory with a field and Allen–Feldman sums in our DFT code (98 atoms): 701 s on 16 vCPUs (AMD EPYC)."]}